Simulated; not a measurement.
{"formula": "IrSF", "space_group": "R3m", "property": "Mössbauer parameters", "of": {"nucleus": "193Ir"}, "method": {"name": "r²SCAN+rVV10", "program": "dft", "known_error": "These runs use's own PAW data, which differ from the ground state's."}, "notes": ["Spin–orbit coupling is left out, which can move the gradients at and beside Ir. In our tests it moved some heavy elements' by next to nothing, and Bi's in Bi₂Se₃ by over half.", "The remaining notes are on the crystal's structure and ground state.", "In our tests on compounds of Rh, Ir, Pd, Pt or Au with oxygen or a halogen, the gap in r²SCAN+rVV10 was typically 30 to 50% narrower than HSE06's, which may itself be too wide.", "With spin–orbit coupling a gap in r²SCAN+rVV10 is usually too narrow, so it needn't be nearer the real one than the gap without."], "values": {"sites": {"Ir": {"isomer_shift_mm_per_s": -0.8, "quadrupole_splitting_mm_per_s": -0.35, "Vzz_1e21_V_per_m2": -2.27, "asymmetry": 0, "Vzz_axis": "along c"}}}, "structure": {"cell": {"a": 3.341, "c": 14.657}, "sites": [["Ir", "3a", 0, 0, 0], ["S", "3a", 0, 0, 0.2557], ["F", "3a", 0, 0, 0.7481]], "relaxed_in": "r²SCAN+rVV10", "starting_structure": "a calculated one from the Alexandria database"}, "ground_state": {"method": "r²SCAN+rVV10", "program": "dft", "energy_above_hull_meV_per_atom": 31, "magnetic_order": "none"}, "notes_on_the_results": {"notes": ["The parameters are for atoms at rest. Velocities are for the γ ray of 73 keV. The splitting has the sign of eQVzz, for the ground level's tabulated quadrupole moment Q of +751 mb (Stone, IAEA, INDC(NDS)-0833, 2021).", "By Löwdin's projections in the DFT code, Ir's d orbitals hold 7.74 electrons, and dxy + dx²−y² − (dxz + dyz)/2 − dz² is −0.10, with z along the axis of Vzz. These counts move charge from anions to cations, so they compare only between sites with like neighbours, and to about 0.03 electron. A positive imbalance makes Vzz more positive, but uneven p orbitals, which aren't counted, often outweigh it.", "The isomer shift is against Ir metal, from the density at the nucleus by a straight line that is fitted to the measured shifts of 7 sites. So few sites make the known error itself unsure, and five of them are complex ions, which we calculated in salts of our own choice."]}, "run_times": {"this_property": ["r²SCAN+rVV10 single point with electric field gradients (3 atoms, 864 k-points): 19 s on 4 vCPUs (Intel Xeon).", "r²SCAN+rVV10 single point (3 atoms, 864 k-points): 8 s on 4 vCPUs (AMD EPYC).", "Together these used 1.8 vCPU-minutes."]}}